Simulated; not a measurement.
{"step": "AlCl* + H* → Al* + HCl*", "face": "Rh(111)", "about": "Part of a network of reactions for the thermal atomic layer deposition of Rh on itself. The slab was cut from the crystal at rev-vdW-DF2's lattice (a = 3.811 Å), and is 6.6 Å thick, with its lowest 50% of atoms held. In rev-vdW-DF2's tests of this slab with Cl, CO and an adatom, a finer k-mesh than the energies' moved an energy of adsorption by up to 0.01 eV (0.6%), a wider cell (where the site was the same) by 0.04 eV (2.1%), and more held layers by 0.06 eV (3.0%), where the percentages are of those energies' mean size. The clean slab has no moment in rev-vdW-DF2, but r²SCAN+rVV10 has a magnetic state that is 3 meV an atom lower, which isn't used.", "method": "Plane-wave PAW DFT in our DFT code. rev-vdW-DF2 made the structures and vibrations, from starts that learned potentials proposed, and r²SCAN+rVV10, optB88-vdW and RPBE are single points on those structures. optB88-vdW is close kin to rev-vdW-DF2, so their agreement shows little, and RPBE has no dispersion, so it binds large fragments too weakly. A star marks what is adsorbed. Each fragment is alone in its cell on a clean face, where a film that grows is crowded and rough. Energies are electronic, with no zero-point energy unless they say so. The slab is Rh64, with its lowest 32 atoms held, in a cell of 1.01 nm² by 22.5 Å, with a dipole correction. Its k-mesh is 2×2 shifted for structures and 3×3 shifted for energies, which are extrapolated from a Gaussian smearing of 0.2 eV. Each energy had a search for lower electronic states. rev-vdW-DF2's also tested for a magnet, and the other methods have spin only where it found one. Wavenumbers are with the slab held still, so by the reduced mass the stretch of a bond to one of its atoms is too low, by up to about half where that atom is much the lighter. Reactants and products are each at their lowest found, and apart, from runs that aren't among those timed here. Atoms count as bonded within 1.22 times the sum of their covalent radii plus 0.1 Å, and hollows of different stacking aren't told apart.", "search": "The learned potential PET-MAD began 18 scans and 40 guesses with the bonds half made, and refined the lowest, which it also tried at 24 other places. Another learned potential climbed from 32 copies of the lowest tops. DFT tried 2 of the lowest paths, and a lower one may exist. Moves between sites and conformers are taken to be faster than the step. One calculator jumped between all these structures, which is the likely cause of any warning on its trajectory's energy.", "known_errors": ["Against 15 barriers of small molecules on Ru, Rh, Ir and NiAl, derived from measurements (three are those of functionals that match molecular beams, one of them RPBE), the mean absolute error was 0.41 eV (46% of the mean size) in rev-vdW-DF2, 0.50 (55%) in r²SCAN+rVV10, 0.35 (39%) in optB88-vdW and 0.16 (18%) in RPBE. On average rev-vdW-DF2 put the 7 from the gas 0.56 eV (77%) too low, the 5 splittings on the surface 0.29 eV (31%) too low and the 3 recombinations 0.28 eV (22%) too high. In rev-vdW-DF2, 29 differences between them of over 0.2 eV (0.87 on average) were 58% off, and 86% had the right sign. So rev-vdW-DF2 missed our pass mark (0.2 eV and 25%, with differences under 50% off and 85% right in sign). RPBE met it. Trends between faces are barely tested. No measured case had a halogen, a precursor or a large ligand, or was on Mo or a silicide.", "In all 26 whole reactions that were checked against tabulated enthalpies (of metal halides, carbonyls and RuO₄), all four methods put the way from the gaseous precursor to the film too far uphill, by a mean 1.6 to 1.9 eV a molecule (47% to 57% of the mean size). Their spread doesn't show this error, and how it's shared among the steps is unknown.", "A random 162 steps were searched again on PET-MAD alone, about three times as hard and from another seed. In rev-vdW-DF2 its top was over 0.1 eV lower (about 14% of a typical barrier) in 24, and that much higher in 11. Only 10 of the lower ones were converged saddles that lead to the products, and those were at most 0.5 eV lower.", "As a test of the program alone, VASP made r²SCAN+rVV10 single points on the same structures for 1099 steps of smaller fragments without spin. Its barriers differed from our DFT code's by a mean 0.004 eV (0.6% of their mean size), and by at most 0.03."], "outcome": "The top is a saddle that was converged on DFT's forces, with a negative curvature along its mode. DFT relaxations from its two sides gave the structures before and after it. Those could stop at 0.05 eV/Å, so either may be a shelf and no true minimum.", "top_above_the_reactants_eV": {"rev-vdW-DF2": 2.07, "r²SCAN+rVV10": 2.27, "optB88-vdW": 2.07, "RPBE": 2.3, "range": "0.23 eV, 11% of their mean size (0.20 eV without RPBE)"}, "reaction_energy_eV": {"rev-vdW-DF2": 2.03, "r²SCAN+rVV10": 2.21, "optB88-vdW": 2.03, "RPBE": 2.31, "range": "0.28 eV, 13% of their mean size (0.18 eV without RPBE)", "signs": "agree"}, "rates": {"about": "By transition-state theory, at kT/h over the highest in free energy of the top and the two sides, with no tunnelling, diffusion or count of equivalent paths. Where two fragments meet, a constant is per site, and is to be multiplied by both coverages. The adsorbate's atoms vibrate harmonically on a rigid slab, with imaginary modes and those under 50 cm⁻¹ raised to that, which understates the entropy of what is loosely bound.", "°C": [200, 300, 400], "forward": {"rev-vdW-DF2_zero_point_change_to_the_top_eV": -0.06, "rev-vdW-DF2_prefactor_over_the_top_at_300_°C_per_s": "6.4e+13", "log10_rate_constant_per_s": {"rev-vdW-DF2": [-7.7, -3.8, -1.1], "r²SCAN+rVV10": [-9.8, -5.6, -2.6], "optB88-vdW": [-7.7, -3.9, -1.2], "RPBE": [-10.6, -6.1, -2.9], "range": [2.9, 2.3, 1.8], "range_without_RPBE": [2.1, 1.8, 1.5]}}, "backward": {"rev-vdW-DF2_zero_point_change_to_the_top_eV": -0.07, "rev-vdW-DF2_prefactor_over_the_top_at_300_°C_per_s": "4.3e+12", "log10_rate_constant_per_s": {"rev-vdW-DF2": [12.9, 12.9, 12.8], "r²SCAN+rVV10": [12.7, 12.7, 12.7], "optB88-vdW": [12.9, 12.8, 12.8], "RPBE": [13.0, 13.1, 13.1], "range": [0.3, 0.4, 0.4], "range_without_RPBE": [0.2, 0.2, 0.1]}}}, "in_rev-vdW-DF2": {"apart": {"AlCl*": "Al to 3 Rh", "H*": "H to 3 Rh", "Al*": "Al to 3 Rh", "HCl*": "Cl to 1 Rh"}, "along_the_path": {"before": {"eV_against_the_top_on_the_structures_mesh": -2.09, "parting_Al1–Cl2_Å": 2.1, "forming_Cl2–H3_Å": 5.55, "bonded": "Al to 3 Rh; H to 3 Rh"}, "top": {"eV_against_the_top_on_the_structures_mesh": 0.0, "parting_Al1–Cl2_Å": 3.93, "forming_Cl2–H3_Å": 1.39, "bonded": "Al to 3 Rh"}, "after": {"eV_against_the_top_on_the_structures_mesh": -0.02, "parting_Al1–Cl2_Å": 4.18, "forming_Cl2–H3_Å": 1.34, "bonded": "Al to 3 Rh"}}, "at_the_top": {"bonds_to_the_slab_Å": {"Al1–Rh(s)": [2.42, 2.42, 2.42]}, "own_bonds_Å": {"Cl2–H3": 1.39}, "bader_charge_e": 1.09, "bader_charges_e": {"Al1": 1.21, "Cl2": -0.35, "H3": 0.24}, "work_function_eV": {"clean": 5.43, "with_it": 5.17}, "d_band_centre_of_the_bonded_atoms_when_clean_eV": -1.77, "largest_move_of_a_slab_atom_Å": 0.09, "wavenumbers_cm-1": "77i 50i 42 47 165 168 276 299 1676", "structure_Å": "Al1 0.00 0.00 1.82; Cl2 3.28 1.89 2.87; H3 4.04 2.25 1.77; Rh(s) -1.42 -0.81 0.04; Rh(s) 1.42 -0.82 0.03; Rh(s) -0.01 1.64 0.04"}}, "run_times": ["a search for a fragment's poses with the learned potential PET-MAD (66 atoms): 122 s on 16 vCPUs (AMD EPYC).", "a search for a step's saddles with the learned potential PET-MAD (67 atoms): 2,125 s on 16 vCPUs (Intel Xeon).", "rev-vdW-DF2 search for a saddle and its ends in our DFT code, with the learned potential PET-MAD choosing the steps, 2 runs (67 atoms): 582 to 975 s each on 16 vCPUs (AMD EPYC, Intel Xeon).", "rev-vdW-DF2 relaxation of a slab in our DFT code (64 atoms): 27 s on 16 vCPUs (AMD EPYC).", "rev-vdW-DF2 single point on a slab in our DFT code, with a search for lower electronic states, 3 runs (64 to 67 atoms): 21 to 443 s each on 16 vCPUs (AMD EPYC).", "r²SCAN+rVV10 single point on a slab in our DFT code, with a search for lower electronic states, 2 runs (64 to 67 atoms): 103 to 411 s each on 16 vCPUs (AMD EPYC, Intel Xeon).", "optB88-vdW single point on a slab in our DFT code, with a search for lower electronic states, 2 runs (64 to 67 atoms): 43 to 92 s each on 16 vCPUs (AMD EPYC, Intel Xeon).", "RPBE single point on a slab in our DFT code, with a search for lower electronic states, 2 runs (64 to 67 atoms): 26 to 35 s each on 16 vCPUs (AMD EPYC).", "searches for saddles and their ends with a learned potential, and not DFT (67 atoms): 31 s on one shared H100.", "rev-vdW-DF2 force constants of an adsorbate by finite differences in our DFT code (67 atoms): 502 s on 16 vCPUs (Intel Xeon)."]}